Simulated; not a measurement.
{"formula": "Sc6Te3Se2S", "space_group": "C2/m", "property": "electric field gradients and quadrupole couplings", "method": {"name": "r²SCAN", "program": "dft", "known_error": "In our tests on 74 crystals, 83 quadrupole couplings of various elements lay typically 10% from the measured ones, and within 25% four times in five, though small ones can be far off."}, "notes": ["The gradients are for atoms at rest. Vzz is the tensor's principal value of largest size. A coupling is the size of eQVzz/h, for the isotope's tabulated quadrupole moment Q (Stone, IAEA, INDC(NDS)-0833, 2021). A site's number counts its element's sites in the structure's order.", "Spin–orbit coupling is left out, which can move the gradients at and beside Te. In our tests it moved some heavy elements' by next to nothing, and Bi's in Bi₂Se₃ by over half."], "caution": "Some of these results are doubtful; see the notes after them.", "structure": {"cell": {"a": 6.865, "b": 11.898, "c": 6.965, "beta": 109}, "sites": [["Sc", "4i", 0.2702, 0, 0.7125], ["Sc", "8j", 0.2193, 0.3495, 0.7071], ["Te", "2a", 0, 0, 0], ["Te", "4g", 0, 0.3268, 0], ["Se", "4h", 0, 0.1658, 0.5], ["S", "2d", 0, 0.5, 0.5]], "relaxed_in": "r²SCAN", "starting_structure": "a calculated one from the Alexandria database"}, "values": {"sites": {"Sc1": {"Vzz_1e21_V_per_m2": -1.45, "asymmetry": 0.14, "Vzz_axis": "towards a neighbouring S", "isotope": "45Sc", "quadrupole_coupling_size_MHz": 7.69, "highest_NQR_line_MHz": 1.64}, "Sc2": {"Vzz_1e21_V_per_m2": -1.43, "asymmetry": 0.16, "Vzz_axis": "towards a neighbouring S", "isotope": "45Sc", "quadrupole_coupling_size_MHz": 7.6, "highest_NQR_line_MHz": 1.62}, "Te1": {"Vzz_1e21_V_per_m2": -6.91, "asymmetry": 0.84}, "Te2": {"Vzz_1e21_V_per_m2": 5.82, "asymmetry": 0.88}, "Se": {"Vzz_1e21_V_per_m2": -3.43, "asymmetry": 0.06}, "S": {"Vzz_1e21_V_per_m2": -0.5, "asymmetry": 0.43, "isotope": "33S", "quadrupole_coupling_size_MHz": 0.832, "highest_NQR_line_MHz": 0.429}}}, "ground_state": {"method": "r²SCAN", "program": "dft", "energy_above_hull_meV_per_atom": 38, "magnetic_order": "none"}, "notes_on_the_results": {"notes": ["At Te1, Te2, Se and S, a coarser mesh of k-points may change the gradient by up to a quarter, or by 0.04 × 10²¹ V/m² where it is small.", "Where the asymmetry is near 1, Vzz's sign and axis say little.", "The remaining notes are on the crystal's structure and ground state.", "The ground state's bands, in r²SCAN, touch or overlap only slightly, and that functional can close a real gap."]}, "run_times": {"this_property": ["r²SCAN single point with electric field gradients, 2 runs (12 atoms): 21 s (7×7×7 k-mesh) and 37 s (768 k-points) on 16 vCPUs (AMD EPYC)."]}}